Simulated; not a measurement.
{"material": "amorphous Al₄₅Si₃₉Hf₁₆ oxynitride with 43% N", "family": "amorphous high-κ oxides", "design": {"base": "Al", "second": "Hf", "second_percent": 16, "third": "Si", "third_percent": 39, "fourth": null, "fourth_percent": 0, "nitrogen": 43}, "nominal_atomic_percent": {"Al": 18.29, "Hf": 6.5, "N": 25.53, "O": 33.84, "Si": 15.85}, "method": "One cell of this glass, which learned potentials quenched from the melt and DFT then relaxed. One cell's values scatter about the glass's. Springs kept the hot anions from pairing. So fast a quench leaves more disorder than a real glass has, and the composition may really crystallise or unmix. VASP then calculated the cells in r²SCAN+rVV10 at one k-point, without spin. A cell counts as relaxed if no force is over 0.15 eV/Å. A learned potential proposes how the ions follow a strain or a field, and directions in which it slides are pinned. That can leave one cell's modulus a fifth too high. The moduli are Voigt's averages, an upper bound. Neighbours are counted within 1.32 times the cation's usual distance to its three nearest anions, and their means are over the cations. The mean bond length averages each kind of bond's median. The formation energy is from the elements' crystals and molecules, whose runs had their own cutoff and k-meshes, with no correction. The electrons' responses are plain r²SCAN's. The spectrum is of independent electrons on a finer mesh, with the empty bands raised by HSE06's shift. Tauc's line is fitted where α is 30,000 to 200,000 per cm, and no gap is given where it ends well below the cells' lowest transitions. The index is at 633 nm, from ε∞ in a finite field, with that spectrum's dispersion.", "check_against_measurements": {"summary": "Against measurements on dense films and bulk glasses of oxides and oxynitrides, this method's mean error, and its root-mean-square error in a change, were: density 1% low and 5% (45 cases); Young's modulus 18% low and 21% (29 cases); index 1% high and 3% (34 cases); dielectric constant κ 3% low and 37% (76 cases); Tauc gap 13% low and 23% (31 cases, and 1 with no value). Over amorphous materials of all sorts, they were 1% high and 2% for 50 bond lengths, and 1% high and 13% for 53 coordination numbers. No formation energy or thermal conductivity was compared.", "properties": {"density": {"bar": "met", "least_change_taken_as_resolved": "12%"}, "Young's modulus": {"bar": "missed, with an error in a change of 21% (23% among films), against a bar of 11% and 64% for predicting no change", "least_change_taken_as_resolved": "26%"}, "refractive index": {"bar": "missed, with an error in a change of 4.1% among films, against a bar of 3.5% and 19% for predicting no change", "least_change_taken_as_resolved": "7%"}, "dielectric constant κ": {"bar": "missed, with an error in a change of 37% (45% among films), against a bar of 15% and 90% for predicting no change", "least_change_taken_as_resolved": "57%"}, "Tauc gap": {"bar": "missed, with an error in a change of 23%, against a bar of 9% and 39% for predicting no change", "least_change_taken_as_resolved": "26%"}, "mean bond length": {"bar": "missed, with an error in a change of 2.7% among films, against a bar of 2% and 22% for predicting no change", "least_change_taken_as_resolved": "4%"}, "mean coordination number": {"bar": "missed, with an error in a change of 13% (15% among films), against a bar of 10% and 69% for predicting no change", "least_change_taken_as_resolved": "17%"}}}, "atoms_in_the_cell": {"Al": 18, "Hf": 7, "N": 26, "O": 34, "Si": 16}, "density_g_per_cm3": 4.338, "youngs_modulus_gpa": 177.275, "mean_coordination": 4.488, "mean_bond_length_angstrom": 1.861, "formation_energy_ev_per_atom": -2.344, "static_dielectric_constant": 9.563, "refractive_index": 1.914, "tauc_gap_ev": 4.269, "bulk_modulus_gpa": 126.43, "shear_modulus_gpa": 69.997, "electronic_dielectric_constant": 3.562, "hse06_gap_between_levels_at_gamma_ev": 3.849, "failures": [], "structure_from_the_learned_potential": {"cubic_cell_side_angstrom": 10.599, "positions_angstrom": {"Al": [[0.222, 2.255, 5.913], [0.525, 6.36, 1.972], [3.459, 4.348, 2.373], [3.011, 3.306, 5.539], [8.699, 8.953, 1.869], [6.4, 5.784, 9.897], [1.945, 4.968, 0.042], [9.548, 6.842, 4.12], [0.767, 9.443, 3.027], [5.191, 0.561, 6.154], [4.516, 9.614, 8.319], [8.564, 8.713, 9.228], [5.083, 5.74, 7.031], [7.644, 1.253, 8.433], [4.55, 3.333, 9.933], [8.038, 6.273, 1.337], [6.728, 9.563, 4.2], [5.629, 1.067, 2.96]], "Hf": [[1.788, 5.086, 7.519], [8.538, 1.997, 3.734], [9.501, 9.759, 6.021], [1.295, 8.093, 8.415], [5.643, 8.594, 1.202], [2.145, 1.843, 10.179], [7.787, 3.286, 0.402]], "N": [[1.213, 6.911, 6.751], [4.957, 10.287, 4.485], [2.169, 6.254, 9.311], [3.252, 8.447, 8.55], [8.229, 5.48, 10.205], [2.456, 5.852, 1.919], [0.189, 5.338, 0.479], [4.142, 1.535, 10.191], [9.052, 10.359, 8.299], [2.229, 10.55, 3.495], [7.753, 8.888, 5.57], [6.481, 1.55, 7.114], [7.25, 0.588, 3.705], [9.991, 10.273, 2.126], [10.317, 2.158, 7.705], [6.386, 4.514, 6.667], [5.011, 6.203, 8.841], [9.324, 7.197, 2.282], [0.017, 8.4, 4.565], [1.386, 1.673, 1.518], [1.184, 3.947, 5.907], [7.358, 3.585, 4.321], [2.39, 3.351, 3.648], [4.082, 8.459, 2.619], [1.45, 0.379, 8.781], [1.078, 9.521, 6.723]], "O": [[2.818, 8.363, 4.928], [8.27, 2.987, 8.953], [7.52, 7.861, 8.128], [3.353, 3.889, 0.587], [8.373, 6.018, 5.105], [5.682, 7.159, 6.218], [9.159, 2.251, 1.716], [7.646, 4.707, 2.017], [6.92, 1.348, 10.113], [0.276, 5.526, 3.667], [5.394, 9.739, 9.861], [3.704, 0.215, 7.249], [1.42, 8.105, 1.944], [10.207, 1.294, 10.295], [4.047, 1.808, 2.642], [5.054, 4.661, 3.007], [7.064, 8.671, 2.692], [3.869, 7.566, 0.367], [8.933, 3.838, 6.412], [10.442, 2.853, 4.133], [6.496, 2.577, 2.065], [1.864, 3.597, 9.245], [5.792, 9.576, 7.141], [5.66, 0.08, 1.461], [3.525, 4.936, 6.446], [9.606, 0.959, 5.324], [6.381, 6.763, 0.819], [4.632, 3.371, 8.216], [4.553, 2.432, 5.776], [1.878, 1.507, 6.092], [10.003, 7.507, 9.36], [10.188, 4.921, 8.424], [6.029, 4.093, 10.454], [7.977, 8.925, 0.254]], "Si": [[1.373, 8.187, 5.638], [6.486, 3.981, 2.952], [2.062, 0.278, 7.16], [0.886, 4.095, 4.227], [3.678, 7.045, 9.375], [10.351, 1.134, 1.347], [2.979, 7.455, 1.807], [9.418, 3.537, 7.916], [7.712, 4.623, 5.614], [10.381, 0.817, 8.729], [6.719, 8.246, 6.761], [3.56, 9.47, 3.925], [5.628, 3.015, 6.987], [5.488, 0.644, 10.545], [2.468, 1.567, 2.876], [9.824, 5.839, 9.804]]}}, "structure_relaxed_by_dft": {"cubic_cell_side_angstrom": 10.579, "positions_angstrom": {"Al": [[0.204, 2.272, 5.893], [0.514, 6.351, 1.961], [3.444, 4.334, 2.374], [2.986, 3.266, 5.557], [8.668, 8.946, 1.867], [6.37, 5.754, 9.868], [1.933, 4.969, 0.047], [9.524, 6.842, 4.113], [0.772, 9.429, 3.018], [5.199, 0.567, 6.127], [4.519, 9.608, 8.293], [8.542, 8.673, 9.212], [5.065, 5.723, 7.009], [7.637, 1.24, 8.43], [4.513, 3.324, 9.902], [8.013, 6.26, 1.328], [6.721, 9.523, 4.194], [5.632, 1.062, 2.965]], "Hf": [[1.776, 5.104, 7.501], [8.512, 2.009, 3.721], [9.489, 9.745, 6.002], [1.279, 8.134, 8.422], [5.635, 8.57, 1.184], [2.121, 1.855, 10.166], [7.759, 3.275, 0.406]], "N": [[1.183, 6.936, 6.758], [4.967, 10.268, 4.468], [2.131, 6.279, 9.309], [3.244, 8.448, 8.526], [8.197, 5.466, 10.174], [2.444, 5.838, 1.912], [0.173, 5.301, 0.486], [4.116, 1.517, 10.169], [9.05, 10.32, 8.287], [2.232, 10.534, 3.502], [7.758, 8.851, 5.558], [6.489, 1.54, 7.095], [7.263, 0.568, 3.7], [9.972, 10.254, 2.117], [10.31, 2.135, 7.693], [6.393, 4.506, 6.692], [4.974, 6.181, 8.82], [9.301, 7.19, 2.269], [0.02, 8.393, 4.54], [1.388, 1.681, 1.536], [1.156, 3.963, 5.901], [7.324, 3.587, 4.324], [2.382, 3.348, 3.652], [4.078, 8.438, 2.615], [1.473, 0.356, 8.759], [1.083, 9.538, 6.679]], "O": [[2.818, 8.342, 4.919], [8.274, 2.966, 8.958], [7.508, 7.818, 8.11], [3.323, 3.859, 0.596], [8.376, 6.002, 5.116], [5.666, 7.136, 6.187], [9.136, 2.246, 1.7], [7.624, 4.699, 2.01], [6.908, 1.341, 10.109], [0.279, 5.534, 3.658], [5.398, 9.714, 9.835], [3.716, 0.225, 7.214], [1.416, 8.095, 1.925], [10.238, 1.283, 10.278], [4.053, 1.816, 2.664], [5.04, 4.682, 2.978], [7.036, 8.64, 2.684], [3.855, 7.565, 0.365], [8.921, 3.787, 6.392], [10.416, 2.858, 4.106], [6.493, 2.566, 2.08], [1.873, 3.605, 9.214], [5.796, 9.549, 7.12], [5.635, 0.074, 1.469], [3.51, 4.924, 6.432], [9.598, 0.953, 5.297], [6.356, 6.738, 0.809], [4.61, 3.33, 8.189], [4.56, 2.426, 5.751], [1.9, 1.555, 6.084], [9.979, 7.48, 9.354], [10.167, 4.909, 8.397], [6.0, 4.066, 10.424], [7.948, 8.908, 0.252]], "Si": [[1.367, 8.183, 5.622], [6.465, 3.984, 2.953], [2.077, 0.297, 7.131], [0.884, 4.102, 4.222], [3.655, 7.045, 9.352], [10.341, 1.137, 1.356], [2.975, 7.435, 1.811], [9.411, 3.514, 7.904], [7.702, 4.61, 5.618], [10.385, 0.796, 8.712], [6.713, 8.213, 6.739], [3.565, 9.451, 3.916], [5.632, 3.0, 6.971], [5.468, 0.638, 10.533], [2.47, 1.573, 2.891], [9.796, 5.812, 9.789]]}}, "run_times": ["melt and quench on the learned potential PET-MAD-S 1.6 (with VASP's single points, to correct its pressure), 6 runs (96 to 101 atoms): 4,560 to 11,738 s each on 4 vCPUs (AMD EPYC).", "r²SCAN+rVV10 relaxation in VASP, 6 runs (96 to 101 atoms): 192 to 751 s each on 16 vCPUs (AMD EPYC, Intel Xeon).", "r²SCAN response to a field in VASP, 4 runs (96 to 101 atoms): 756 to 2,636 s each on 16 vCPUs (AMD EPYC).", "r²SCAN+rVV10 force constants in VASP, 4 runs (96 to 101 atoms): 383 to 1,116 s each on 16 vCPUs (AMD EPYC, Intel Xeon).", "r²SCAN+rVV10 elastic constants in VASP, 6 runs (96 to 101 atoms): 791 to 1,776 s each on 16 vCPUs (AMD EPYC, Intel Xeon).", "HSE06 levels in VASP, 4 runs (96 to 101 atoms): 125 to 270 s each on 16 vCPUs (AMD EPYC, Intel Xeon).", "r²SCAN optical spectrum in VASP, 4 runs (96 to 101 atoms): 331 to 463 s each on 16 vCPUs (AMD EPYC, Intel Xeon)."]}